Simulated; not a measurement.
{"formula": "AgAlSe2", "space_group": "I-42d", "property": "shifts of the vibrations at Γ with pressure", "method": {"name": "harmonic modes at Γ, from force constants by perturbation theory in r²SCAN, in cells with 2% less and more volume, with the shape and atoms relaxed", "program": "The DFT code, with our own scripts for the modes and their slopes", "known_error": "In our tests on 14 insulators without moments, half of 62 measured slopes, all under 10 cm⁻¹ per GPa, were met within 0.4, and nine in ten within 1.1."}, "notes": ["A Grüneisen parameter is −d ln ν/d ln V, and a slope is that times the frequency over the bulk modulus, both at zero pressure and 0 K.", "Under 50 cm⁻¹ neither a Grüneisen parameter nor a slope counts as a value, since a small error in the forces can change them much.", "In our tests, two codes' Grüneisen parameters differed by up to 0.15 for lines above 170 cm⁻¹, and mostly by up to 0.4 for those from 90 to 150, and none under 90 was compared. For a line near 90 cm⁻¹ that pressure softens fast, they were −5.9 and −4.4.", "Polar modes are taken at their transverse frequencies.", "The remaining notes are on the crystal's structure and ground state.", "r²SCAN puts Cu's and Ag's filled d levels too high, so such a compound's gap is typically 0.6 to 1.1 eV too narrow, and can close."], "values": {"highest_mode_slope_cm-1_per_GPa": 6.7, "highest_mode_gruneisen_parameter": 1.1, "least_gruneisen_parameter_of_modes_from_50_cm-1": 0.4, "modes": [{"frequency_cm-1": 28, "symmetry": "E", "allowed_in": "Raman and infrared", "gruneisen_parameter": null, "slope_cm-1_per_GPa": null, "kinetic_energy_and_motion": "Ag 67%, Se 31%"}, {"frequency_cm-1": 61, "symmetry": "B2", "allowed_in": "Raman and infrared", "gruneisen_parameter": 0.4, "slope_cm-1_per_GPa": 0.4, "kinetic_energy_and_motion": "Ag 50%, Se 35%, Al 15%"}, {"frequency_cm-1": 92, "symmetry": "E", "allowed_in": "Raman and infrared", "gruneisen_parameter": 1.3, "slope_cm-1_per_GPa": 2.0, "kinetic_energy_and_motion": "Ag 48%, Se 39%"}, {"frequency_cm-1": 148, "symmetry": "E", "allowed_in": "Raman and infrared", "gruneisen_parameter": 1.0, "slope_cm-1_per_GPa": 2.4, "kinetic_energy_and_motion": "Se 71%, Ag 18%"}, {"frequency_cm-1": 152, "symmetry": "E", "allowed_in": "Raman and infrared", "gruneisen_parameter": 2.3, "slope_cm-1_per_GPa": 5.9, "kinetic_energy_and_motion": "Se 69%, Ag 30%"}, {"frequency_cm-1": 152, "symmetry": "B2", "allowed_in": "Raman and infrared", "gruneisen_parameter": 1.4, "slope_cm-1_per_GPa": 3.5, "kinetic_energy_and_motion": "Se 81%"}, {"frequency_cm-1": 174, "symmetry": "A1", "allowed_in": "Raman", "gruneisen_parameter": 1.43, "slope_cm-1_per_GPa": 4.2, "kinetic_energy_and_motion": "Se 100%"}, {"frequency_cm-1": 332, "symmetry": "B2", "allowed_in": "Raman and infrared", "gruneisen_parameter": 1.41, "slope_cm-1_per_GPa": 7.9, "kinetic_energy_and_motion": "Al 70%, Se 30%; stretches Al–Se"}, {"frequency_cm-1": 339, "symmetry": "E", "allowed_in": "Raman and infrared", "gruneisen_parameter": 1.57, "slope_cm-1_per_GPa": 9.0, "kinetic_energy_and_motion": "Al 75%, Se 25%; stretches Al–Se"}, {"frequency_cm-1": 360, "symmetry": "E", "allowed_in": "Raman and infrared", "gruneisen_parameter": 1.1, "slope_cm-1_per_GPa": 6.7, "kinetic_energy_and_motion": "Al 88%; stretches Al–Se"}], "other_modes_as_cm-1_and_gruneisen_parameter": [[54, 0.8], [150, 1.5], [166, 1.1], [216, 1.07], [355, 1.02]], "bulk_modulus_GPa": 59, "percent_change_of_axes_for_1_percent_of_volume": {"a": 0.29, "c": 0.43}}, "structure": {"cell": {"a": 6.001, "c": 10.935}, "sites": [["Ag", "4a", 0, 0, 0], ["Al", "4b", 0, 0, 0.5], ["Se", "8d", 0.2875, 0.25, 0.125]], "relaxed_in": "r²SCAN", "starting_structure": "a measured one from the Crystallography Open Database"}, "ground_state": {"method": "r²SCAN", "program": "dft", "energy_above_hull_meV_per_atom": 0, "magnetic_order": "none"}, "notes_on_the_results": {"notes": ["A separate calculation of its harmonic spectrum, by frozen waves, found no imaginary mode at its own wavevectors."]}, "run_times": {"this_property": ["r²SCAN relaxation in a fixed cell, 7 runs (8 atoms, 200 k-points): from 14 s (1 step) to 18 s (2 steps) on 4 vCPUs (AMD EPYC), summing to 1.9 min.", "r²SCAN DFPT Γ-point phonons with their ground state, 3 runs (8 atoms, 75 k-points): 60 to 85 s each on 16 vCPUs (AMD EPYC), summing to 3.6 min.", "Together these used 65 vCPU-minutes."]}}